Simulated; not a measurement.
{"formula": "ScSnF5", "space_group": "C2/c", "property": "orbital make-up of the electronic states", "method": {"name": "r²SCAN, with Löwdin's projections of the states", "program": "our DFT code", "known_error": "In our tests on 61 crystals, our DFT code and VASP agreed within 0.05 eV on a centre and 1 point on a share nine times in ten, but another choice of orbitals often changes a share by 10 to 60% of itself, and typically moves a centre by 0.1 eV, or by 0.3 for an early metal's d and 0.7 for a metal's p."}, "notes": ["Our DFT code projects the states on free atoms' orbitals, made orthogonal by Löwdin's method, and our own script averages over energy, so counts and shares are approximate.", "A shell's centre is the mean energy of the middle 80% of its filled states, over all its element's atoms, and its marks are the means around their 10% and 90% points. Its count includes its share of the bonds, so a formally empty shell has one too.", "What a shell has below the lowest energy that is counted, as in the 2s bands of N, O and F, is left out, so its count can be short.", "Energies are from the valence-band top, and states are counted down to −12 eV, or −17 for Sn 5s. A shell may have gaps between its marks, so its centre is a mean and needn't be a level. Weight in a distant band can pull a mark far out, and the centre too.", "The shares of the highest filled and the lowest empty state are means over any states that are degenerate with them. Those within 0.3 eV can differ, since a flatter band nearby can outweigh that state.", "The rest of the states lies in shells that aren't named, such as most elements' outer s, or in no orbital, as between the atoms. Most metals' empty p shells aren't projected on, so their neighbours' counts and shares take in part of that weight.", "The d shell of Sc is wide enough to take in part of the neighbours' states, so its weight in the filled states can be too high.", "These states are calculated without spin–orbit coupling, which would split Sn 5p.", "The remaining notes are on the crystal's structure and ground state.", "The gap of a halide in r²SCAN is typically 25 to 35% too narrow, by our tests."], "caution": "The crystal's structure or ground state is in some doubt; see the notes after the results.", "structure": {"cell": {"a": 8.151, "b": 7.358, "c": 7.788, "beta": 105.13}, "sites": [["Sc", "4a", 0, 0, 0], ["Sn", "4e", 0, 0.5266, 0.25], ["F", "4e", 0, 0.0774, 0.25], ["F", "8f", 0.0662, 0.2558, 0.6008], ["F", "8f", 0.2442, 0.0683, 0.0531]], "relaxed_in": "r²SCAN", "starting_structure": "a calculated one from the Alexandria database"}, "values": {"filled_shells": {"Sc 3d": {"electrons_per_atom": 1.0, "centre_eV": -4.49, "lower_mark_eV": -5.5, "upper_mark_eV": -2.9}, "Sn 5s": {"electrons_per_atom": 1.7, "centre_eV": -2.79, "lower_mark_eV": -7.0, "upper_mark_eV": -0.2}, "Sn 5p": {"electrons_per_atom": 0.8, "centre_eV": -3.55, "lower_mark_eV": -5.2, "upper_mark_eV": -0.3}, "F 2p": {"electrons_per_atom": 5.6, "centre_eV": -3.83, "lower_mark_eV": -5.3, "upper_mark_eV": -2.8}}, "shares_within_0.3_eV_of_the_valence_band_top_percent": {"Sn 5s": 52, "F 2p": 32, "Sn 5p": 12, "Sc 3d": 2, "the rest": 2}, "shares_within_0.3_eV_of_the_conduction_band_bottom_percent": {"Sn 5p": 73, "Sc 3d": 10, "F 2p": 8, "the rest": 8}, "shares_of_the_highest_filled_state_percent": {"Sn 5s": 52, "F 2p": 34, "Sn 5p": 13, "the rest": 1}, "shares_of_the_lowest_empty_state_percent": {"Sn 5p": 71, "Sc 3d": 15, "F 2p": 6, "the rest": 8}}, "ground_state": {"method": "r²SCAN", "program": "our DFT code", "energy_above_hull_meV_per_atom": 34, "magnetic_order": "none"}, "notes_on_the_results": {"notes": ["The remaining notes are on the crystal's structure and ground state.", "The crystal's relaxation moved far from the starting structure."]}, "run_times": {"this_property": ["Our DFT code, r²SCAN single point with density of states (14 atoms, 100 k-points, 968-point k-mesh for the density of states): 26 s on 16 vCPUs (AMD EPYC)."]}}